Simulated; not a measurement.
{"formula": "Ta4FeNi", "space_group": "P4/mcc", "property": "magnetocrystalline anisotropy and orbital moments", "method": {"name": "r²SCAN with spin–orbit coupling, in the projected form, by second variation, summed by tetrahedra", "program": "dft", "known_error": "On 20 ferromagnetic metals in our tests, given their measured structures and orders, it had the measured easy direction for 16 and the anisotropy constant within a factor of two for 10, but another order can reverse its sign. r²SCAN has no unique form for spins that can tilt. On 60 random magnets with small cells, in the DFT code but with smearing, older PAW data and coarser k-meshes, the spin–orbit part in its multicollinear form, which we trust less, differed from the projected form's by a median of 21%, and had the other sign for 6. In the projected form, second variation came within 10% of self-consistent runs for 56 of the 58 of those that had both."}, "notes": ["With so heavy an element, second variation can be a third off a self-consistent result.", "The anisotropy is for 0 K, and includes the dipolar energy. We haven't tested the orbital moments against measurements.", "The remaining notes are on the crystal's structure and ground state.", "r²SCAN puts the magnetic metals Cr, Fe and Co too low in energy beside many of their compounds, so one that has been made can seem unstable, most of all where that element is among its competing phases.", "r²SCAN can give a metal moments that are too large, or that the real one lacks, and can choose the wrong order."], "values": {"anisotropy_constant_MJ_per_m3": -5.24, "anisotropy_energy_meV_per_magnetic_atom": -3.1, "easy_plane_at_right_angles_to": "c", "direction_is_clear_of_the_k_point_error": true, "spin_magnetisation_T": 0.1, "orbital_moments_μB": {"spins along c": {"Ta": -0.007, "Fe": 0.094, "Ni": 0.012}, "spins along a": {"Ta": -0.008, "Fe": 0.045, "Ni": 0.012}}}, "structure": {"cell": {"a": 6.179, "c": 4.892}, "sites": [["Ta", "8m", 0.1594, 0.3393, 0], ["Fe", "2a", 0, 0, 0.25], ["Ni", "2c", 0.5, 0.5, 0.25]], "relaxed_in": "r²SCAN", "starting_structure": "a calculated one from the Alexandria database"}, "ground_state": {"method": "r²SCAN", "program": "dft", "energy_above_hull_meV_per_atom": 23, "magnetic_order": "ferromagnetic"}, "notes_on_the_results": {"notes": ["Spin–orbit coupling is added to the collinear state by second variation. In r²SCAN the spin moments within atomic spheres are Ta −0.10, Fe 1.57, Ni −0.10 μB.", "The spins lie in the plane at right angles to c. Along c they cost 3.06 meV per magnetic atom more, so K = −5.24 MJ/m³, to within about 0.28 from the k-points and how they are summed.", "In meV per magnetic atom, the energy along a less that along c is made of −2.97 from spin–orbit coupling in second variation with smearing, −0.11 from removing the smearing and +0.03 from the dipolar fields between the atoms (without a sample's shape). Half the change in each element's spin–orbit energy is Ta −2.61, Fe −0.64, Ni +0.16. That splits what two elements cause together equally between them, and would add up to the first part if second order were exact.", "Orbital moments are means over a site's atoms, projected on orthogonalised (Löwdin) atomic orbitals, in second variation, and positive where parallel to the atom's spin.", "The anisotropy field 2|K|/M would be 137.8 T, but no field, magnetic hardness or energy product is given as a value where μ₀M is under 0.2 T.", "The dipolar part is summed over the spin density of the run without spin–orbit coupling. It leaves out each atom's field on itself, taking an atom to be all the points that lie nearest to it.", "In its projected form, r²SCAN sees the spin density only along the direction that is being tested, so a tilt of the spins away from that direction has no exchange field.", "The finest k-mesh has 2,000 points. The directions' energies are summed on it by tetrahedra, which have no smearing but converge more slowly with the k-mesh. The density, the spin and orbital moments and the elements' shares have a Gaussian smearing of 0.1 eV. The PAW data and the cutoff, of 561 eV, are the defaults of the DFT code."]}, "run_times": {"this_property": ["r²SCAN single point (12 atoms, 250 k-points, spin-polarised): 45 s on 4 vCPUs (Intel Xeon).", "NumPy and SciPy, dipolar sum over the spin density: 6 s on 4 vCPUs (Intel Xeon).", "r²SCAN single point with force-theorem magnetic anisotropy, continued from the converged state (12 atoms, 250 k-points, 2,000-point k-mesh for the non-self-consistent bands, spin-polarised): 9.1 min on 4 vCPUs (Intel Xeon).", "Together these used 40 vCPU-minutes."]}}